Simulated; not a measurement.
{"formula": "La3ZnSn3", "space_group": "C2/m", "property": "orbital make-up of the electronic states", "method": {"name": "r²SCAN, with Löwdin's projections of the states", "program": "our DFT code", "known_error": "In our tests on 61 crystals, our DFT code and VASP agreed within 0.05 eV on a centre and 1 point on a share nine times in ten, but another choice of orbitals often changes a share by 10 to 60% of itself, and typically moves a centre by 0.1 eV, or by 0.3 for an early metal's d and 0.7 for a metal's p."}, "notes": ["Our DFT code projects the states on free atoms' orbitals, made orthogonal by Löwdin's method, and our own script averages over energy, so counts and shares are approximate.", "A shell's centre is the mean energy of the middle 80% of its filled states, over all its element's atoms, and its marks are the means around their 10% and 90% points. Its count includes its share of the bonds, so a formally empty shell has one too.", "In our tests against measurement (in arXiv:1505.05245 and arXiv:2007.11150), r²SCAN put the d states of Zn and Cd 1.6 to 3.2 eV too high.", "Energies are from the Fermi level, and states are counted down to −12 eV, or −17 for La 5d, Zn 3d, Sn 5s and Sn 5p. A shell may have gaps between its marks, so its centre is a mean and needn't be a level. Weight in a distant band can pull a mark far out, and the centre too.", "Densities of states are of both spins, and are converged to about 5%, except beside narrow peaks and in dips. Those at the Fermi level are averaged over about 0.1 eV, so beside a steep edge they take in its tail.", "The rest of the states lies in shells that aren't named, such as most elements' outer s, or in no orbital, as between the atoms. Most metals' empty p shells aren't projected on, so their neighbours' counts and shares take in part of that weight.", "The d shell of La is wide enough to take in part of the neighbours' states, so its weight in the filled states and at the Fermi level can be too high.", "The f shell of La is empty in the free atom, so its count is mixed in from other states, and its weight in the filled states and at the Fermi level depends much on the projection.", "These states are calculated without spin–orbit coupling, which would split Sn 5p."], "caution": "The crystal's structure or ground state is in some doubt; see the notes after the results.", "values": {"filled_shells": {"La 5d": {"electrons_per_atom": 2.2, "centre_eV": -1.76, "lower_mark_eV": -6.2, "upper_mark_eV": -0.2}, "La 4f": {"electrons_per_atom": 0.1, "centre_eV": -1.42, "lower_mark_eV": -4.4, "upper_mark_eV": -0.2}, "Zn 3d": {"electrons_per_atom": 9.9, "centre_eV": -7.57, "lower_mark_eV": -7.9, "upper_mark_eV": -7.3}, "Sn 5s": {"electrons_per_atom": 1.4, "centre_eV": -7.35, "lower_mark_eV": -8.7, "upper_mark_eV": -4.5}, "Sn 5p": {"electrons_per_atom": 2.9, "centre_eV": -2.1, "lower_mark_eV": -4.7, "upper_mark_eV": -0.8}}, "states_at_the_fermi_level_per_eV_per_atom": 0.61, "mean_states_per_eV_per_atom_in_ranges_from_the_fermi_level": {"−1.5 to 0 eV": 0.65, "−0.3 to 0 eV": 0.7, "0 to 0.3 eV": 0.57, "0 to 1.5 eV": 0.75}, "shares_at_the_fermi_level_percent": {"La 5d": 65, "Sn 5p": 21, "La 4f": 5, "Sn 5s": 1, "the rest": 7}, "states_at_the_fermi_level_per_eV_per_atom_of_its_element": {"La 5d": 0.93, "La 4f": 0.074, "Zn 3d": 0.011, "Sn 5s": 0.016, "Sn 5p": 0.3}}, "structure": {"cell": {"a": 11.995, "b": 4.675, "c": 15.487, "beta": 108.88}, "sites": [["La", "4i", 0.0254, 0, 0.3851], ["La", "4i", 0.0998, 0, 0.9191], ["La", "4i", 0.2411, 0, 0.2303], ["Zn", "4i", 0.2751, 0, 0.6101], ["Sn", "4i", 0.3475, 0, 0.4519], ["Sn", "4i", 0.3772, 0, 0.9239], ["Sn", "4i", 0.4741, 0, 0.7662]], "relaxed_in": "r²SCAN", "starting_structure": "a calculated one from the Alexandria database"}, "ground_state": {"method": "r²SCAN", "program": "our DFT code", "energy_above_hull_meV_per_atom": 48, "magnetic_order": "ferromagnetic", "kind_of_order_is_decided_in_this_method": false}, "notes_on_the_results": {"notes": ["Within 1.5 eV of the Fermi level the density of states, per eV and atom and averaged over about 0.1 eV, is highest (1.58) at the upper end of that range. Within 1.5 eV of the Fermi level it is lowest (0.38) at −0.95 eV.", "The remaining notes are on the crystal's structure and ground state.", "The magnetic order is undecided, since a rougher run with opposed spins, which are slight within the atomic spheres, ended near or below parallel spins and wasn't followed up. DFT often gives a metal weak moments that the real one lacks, so this one's may not be real."]}, "run_times": {"this_property": ["Our DFT code, r²SCAN single point with density of states (14 atoms, 8×8×8 k-mesh, 15×15×15 k-mesh for the density of states, spin-polarised): 12 min on 16 vCPUs (AMD EPYC)."]}}